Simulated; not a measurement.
{"formula": "RbUSbO6", "space_group": "Imma", "property": "orbital make-up of the electronic states", "method": {"name": "r²SCAN, with Löwdin's projections of the states", "program": "our DFT code", "known_error": "In our tests on 61 crystals, our DFT code and VASP agreed within 0.05 eV on a centre and 1 point on a share nine times in ten, but another choice of orbitals often changes a share by 10 to 60% of itself, and typically moves a centre by 0.1 eV, or by 0.3 for an early metal's d and 0.7 for a metal's p."}, "notes": ["Our DFT code projects the states on free atoms' orbitals, made orthogonal by Löwdin's method, and our own script averages over energy, so counts and shares are approximate.", "A shell's centre is the mean energy of the middle 80% of its filled states, over all its element's atoms, and its marks are the means around their 10% and 90% points. Its count includes its share of the bonds, so a formally empty shell has one too.", "What a shell has below the lowest energy that is counted, as in the 2s bands of N, O and F, is left out, so its count can be short.", "Energies are from the valence-band top, and states are counted down to −12 eV, or −17 for Rb 4p and Sb 5s. A shell may have gaps between its marks, so its centre is a mean and needn't be a level. Weight in a distant band can pull a mark far out, and the centre too.", "In reality the 5f states of U are much changed by spin–orbit coupling and by correlation, which are left out, so their figures are only a rough guide.", "The shares of the highest filled and the lowest empty state are means over any states that are degenerate with them. Those within 0.3 eV can differ, since a flatter band nearby can outweigh that state.", "The rest of the states lies in shells that aren't named, such as most elements' outer s, or in no orbital, as between the atoms. Most metals' empty p shells aren't projected on, so their neighbours' counts and shares take in part of that weight.", "The d shell of U is wide enough to take in part of the neighbours' states, so its weight in the filled states can be too high.", "These states are calculated without spin–orbit coupling, which would split Rb 4p and Sb 5p.", "The remaining notes are on the crystal's structure and ground state.", "Where empty 5f levels set the gap, that in r²SCAN can be far narrower than a hybrid functional's, and we haven't tested it against measurement.", "With spin–orbit coupling a gap in r²SCAN is usually too narrow, so it needn't be nearer the real one than the gap without."], "structure": {"cell": {"a": 7.314, "b": 7.882, "c": 10.749}, "sites": [["Rb", "4e", 0, 0.25, 0.5946], ["U", "4a", 0, 0, 0], ["Sb", "4c", 0.25, 0.25, 0.25], ["O", "4e", 0, 0.25, 0.3149], ["O", "4e", 0, 0.25, 0.9299], ["O", "16j", 0.1982, 0.0705, 0.1248]], "relaxed_in": "r²SCAN", "starting_structure": "a calculated one from the Alexandria database"}, "values": {"filled_shells": {"Rb 4p": {"electrons_per_atom": 6.0, "centre_eV": -9.41, "lower_mark_eV": -9.5, "upper_mark_eV": -9.3}, "U 6d": {"electrons_per_atom": 1.7, "centre_eV": -3.39, "lower_mark_eV": -5.4, "upper_mark_eV": -1.8}, "U 5f": {"electrons_per_atom": 2.4, "centre_eV": -2.13, "lower_mark_eV": -3.7, "upper_mark_eV": -0.9}, "Sb 5s": {"electrons_per_atom": 0.7, "centre_eV": -8.01, "lower_mark_eV": -12.3, "upper_mark_eV": -5.5}, "Sb 5p": {"electrons_per_atom": 1.0, "centre_eV": -4.63, "lower_mark_eV": -6.1, "upper_mark_eV": -2.4}, "O 2p": {"electrons_per_atom": 4.8, "centre_eV": -2.26, "lower_mark_eV": -4.9, "upper_mark_eV": -0.7}}, "shares_within_0.3_eV_of_the_valence_band_top_percent": {"O 2p": 88, "U 5f": 6, "the rest": 5}, "shares_within_0.3_eV_of_the_conduction_band_bottom_percent": {"U 5f": 99}, "shares_of_the_highest_filled_state_percent": {"O 2p": 87, "U 5f": 9, "the rest": 4}, "shares_of_the_lowest_empty_state_percent": {"U 5f": 99}}, "ground_state": {"method": "r²SCAN", "program": "our DFT code", "energy_above_hull_meV_per_atom": 0, "magnetic_order": "none"}, "notes_on_the_results": {"notes": ["The highest energy at which Rb 4p holds most of the states is −9.32 eV, and the next band begins 0.10 eV above that."]}, "run_times": {"this_property": ["Our DFT code, r²SCAN single point with density of states (18 atoms, 5×5×5 k-mesh, 11×11×11 k-mesh for the density of states): 25 s on 16 vCPUs (AMD EPYC)."]}}